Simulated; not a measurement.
{"formula": "Na2TiF6", "space_group": "P321", "property": "lattice thermal conductivity", "of": {"temperature_K": 600}, "method": {"name": "the phonons' Boltzmann equation with three-phonon, four-phonon and isotope scattering, and wave-like tunnelling between branches, on forces from r²SCAN", "program": "The DFT code, phono3py 4.13 and FourPhonon 1.3, with our own scripts for the force constants", "known_error": "In our tests near 300 K, some in PBEsol, crystals that were too anharmonic for this method or had imaginary modes came out at 0.3 to 4 times the measured value."}, "notes": ["The crystal is taken as perfectly ordered, and any mixing of its elements on one kind of site, as in a solid solution, would usually lower the conductivity, and greatly if their masses differ widely.", "An element's sites are numbered in the order in which the structure lists them.", "Wavevectors q are in the reciprocal axes of the conventional cell.", "The remaining notes are on the crystal's structure and ground state.", "The gap of a halide in r²SCAN is typically 25 to 35% too narrow, by our tests."], "caution": "Some of these results are doubtful; see the notes after them.", "values": {"conductivity_W_per_m_K": null}, "structure": {"cell": {"a": 9.163, "c": 5.076}, "sites": [["Na", "3e", 0.3724, 0, 0], ["Na", "3f", 0.708, 0, 0.5], ["Ti", "1a", 0, 0, 0], ["Ti", "2d", "1/3", "2/3", 0.5001], ["F", "6g", 0.0837, 0.1933, 0.7898], ["F", "6g", 0.1407, 0.5904, 0.7108], ["F", "6g", 0.2252, 0.4728, 0.2897]], "relaxed_in": "r²SCAN", "starting_structure": "a calculated one from the Materials Project"}, "ground_state": {"method": "r²SCAN", "program": "dft", "energy_above_hull_meV_per_atom": 0, "magnetic_order": "none"}, "notes_on_the_results": {"notes": ["The conductivity isn't settled, since in displacements as large as thermal motion's at 600 K the cubic forces are 30.1% of the harmonic ones, and we trust force constants of the lattice at rest only up to 30%. The fitted force constants give no imaginary phonon.", "Its phonons' widths are on average 19.7% of their frequencies, counting none as over 100%, where we trust this perturbation theory only up to 8%. Without four-phonon scattering, whose calculated rates are unsure once they are so high, the mean width would be 10.7%. The solution itself came to 0.90 W/(m K), as a mean over directions. That and the figures below may be far off, and count as no values. In our tests, crystals that were too anharmonic mostly came out at 0.4 to 0.9 times their measured conductivities, but CuI at 4 times. The force constants were fitted to the forces in 52 randomly displaced supercells, with Born charges found by perturbation theory with r²SCAN.", "By direction, the solution came to 0.93 W/(m K) in the plane of a and b, and 0.83 along c.", "The heat capacity is 2.89 MJ/(m³ K). In displacements as large as classical thermal motion's, the cubic forces are 30% of the harmonic ones. The strongest bonds set that figure, which says little of a loosely held atom. Over all the modes, most of which carry little heat, the phonons' widths are on average 19.7% of their frequencies, and would be 10.7% without four-phonon scattering. Four-phonon collisions make 39% of the scattering of those that carry the heat.", "Half of the heat is carried by phonons below 36 cm⁻¹, and nine tenths below 550, in a spectrum that reaches 678 and whose widest gap runs from 364 to 468. Half is carried by free paths of over 4.6 nm, in modes that hold 0.41% of the heat capacity. Half is carried by phonons that are faster than 2.1 km/s, and half by those that live longer than 1.8 ps. These medians follow whichever modes still carry the heat, so more scattering can raise them.", "By frequency, in steps of 100 cm⁻¹ from zero, the shares of the heat are 82, 5, 2, 0, 1, 4 and 7%. By branch, counted from the lowest at each wavevector, the first 6 carry 33, 22, 20, 2, 1 and 1%, and the other 75 together 21%.", "These are the 8 modes with the largest shares of the heat on this mesh of 225 wavevectors, each with its number of equivalent wavevectors, its frequency, speed and lifetime, and their joint share: branch 3 at q = (1/5, 0, 0), ×6, 36 cm⁻¹, 4.0 km/s, 2.1 ps, 7.7%; branch 1 at q = (1/5, 0, 0), ×6, 19 cm⁻¹, 2.2 km/s, 5.6 ps, 6.3%; branch 2 at q = (1/5, 0, 0), ×6, 21 cm⁻¹, 2.4 km/s, 4.4 ps, 5.7%; branch 1 at q = (1/5, 0, 1/9), ×6, 20 cm⁻¹, 2.1 km/s, 7.0 ps, 5.5%; branch 1 at q = (0, 1/5, 1/9), ×6, 21 cm⁻¹, 2.0 km/s, 5.1 ps, 4.0%; branch 3 at q = (0, 0, 1/9), ×2, 27 cm⁻¹, 3.5 km/s, 4.3 ps, 3.8%; branch 3 at q = (0, 1/5, 1/9), ×6, 46 cm⁻¹, 3.4 km/s, 1.8 ps, 3.8%; branch 2 at q = (1/5, 0, 1/9), ×6, 26 cm⁻¹, 2.1 km/s, 3.9 ps, 3.4%. The modes nearest Γ also stand for the longer waves that the mesh misses, so their shares, and those of the lowest frequencies, depend on the mesh. The four-phonon rates are sampled at random, so the lifetime and share of a mode that is scattered mostly that way can be far off.", "It would be 22% higher without four-phonon scattering, the same with one isotope of each element, and the same by relaxation times. Tunnelling between modes gives 72% of it, or 0.65 W/(m K), which is left out of the shares of the heat above. Our own correction for the longest sound waves, which phono3py's mesh samples poorly, gives 5% of the conductivity. In grains of 100 nm, whose walls scatter every phonon, it is 0.88 W/(m K), or 98% as much. That includes 0.65 W/(m K) of tunnelling, which was calculated again with the walls' scattering added to the modes' widths. Of the heat in those grains, tunnelling aside, half is carried below 37 cm⁻¹ and nine tenths below 563, and the lowest three branches carry 73%. With tunnelling, the conductivity within such a grain is 0.91 W/(m K) along a, 0.91 along b and 0.82 along c. Tunnelling isn't calculated again for the mean values without four-phonon scattering and with one isotope of each element, but is held at 0.65 W/(m K).", "By the fitted force constants, the lowest optical mode at Γ is 51 cm⁻¹, with 79% of its kinetic energy on F (55% on F1 and 12% on F2) and 20% on Ti (13% on Ti1); and the lowest mode of the waves that double the cell, at M, is 38 cm⁻¹, with 64% of its kinetic energy on F (33% on F1 and 18% on F3), 21% on Ti (12% on Ti2) and 14% on Na. Under 40 cm⁻¹ the fit can be off by tens of cm⁻¹, and can hide a weak instability. A mode can be low because its atoms are heavy, so these shares needn't show which atom is held most loosely.", "At 600 K its phonons are strongly damped. Heat then also shifts their frequencies, which is left out, and can change the value by a third or more.", "A separate calculation of its harmonic spectrum, by frozen waves, found no imaginary mode at its own wavevectors."]}, "run_times": {"this_property": ["Drawing of randomly displaced supercells: 2 s on 4 vCPUs (AMD EPYC).", "r²SCAN single point, 56 runs: from 9 s (81 atoms, 4 k-points) to 27 s (135 atoms, 4 k-points) on 16 vCPUs (AMD EPYC), summing to 14 min.", "r²SCAN DFPT permittivity and Born charges with their ground state (27 atoms, 36 k-points, further k-points of its own for the field's response): 24 s on 16 vCPUs (AMD EPYC).", "phono3py and FourPhonon, phonon Boltzmann transport with three-phonon scattering and randomly sampled four-phonon processes, after a fit of force constants to given forces (27 atoms, 225 three-phonon q-points): 5.0 min on 16 vCPUs (AMD EPYC).", "Together these used 5.2 vCPU-hours."]}}